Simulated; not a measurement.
{"formula": "MgCdTeSe", "space_group": "R3m", "property": "large polarons", "method": {"name": "r²SCAN+rVV10, by Fröhlich's model and Feynman's solution of it, from the band masses, the Born charges and the vibrations at Γ, with the response to a field in r²SCAN", "program": "dft", "known_error": "In our tests on six simple semiconductors and halides, the electrons' coupling lay within 20% of the value that follows from measurements in five (listed by Devreese, arXiv:cond-mat/0004497) and was half of it in CuCl (whose measured phonon we took from memory), and holes, edges of d or f bands and compounds of Pb, Bi or Po weren't tested."}, "notes": ["Spin–orbit coupling is left out. Where an edge is made of the levels of Te or Se, other than s levels, it can change that carrier's mass severalfold, and the other values change with the mass.", "Masses are in electron masses, at the polar phonons' energy from each band edge, and α is the Fröhlich coupling. The model leaves out short-range forces, which can trap a carrier whatever its α.", "The remaining notes are on the crystal's structure and ground state.", "The gap in r²SCAN+rVV10 is typically 20 to 30% too narrow, by our tests.", "With spin–orbit coupling a gap in r²SCAN+rVV10 is usually too narrow, so it needn't be nearer the real one than the gap without."], "caution": "Some of these results are doubtful; see the notes after them.", "values": {"electron_frohlich_coupling": 0.496, "electron_polaron_binding_meV": 14, "electron_polaron_mass_m_e": 0.17, "hole_frohlich_coupling": 1.01, "hole_polaron_binding_meV": 30, "hole_polaron_mass_m_e": 0.81, "mean_longitudinal_polar_phonon_meV": 29}, "structure": {"cell": {"a": 4.409, "c": 21.656}, "sites": [["Mg", "3a", 0, 0, 0], ["Cd", "3a", 0, 0, 0.4864], ["Te", "3a", 0, 0, 0.8709], ["Se", "3a", 0, 0, 0.364]], "relaxed_in": "r²SCAN+rVV10", "starting_structure": "a calculated one from the Alexandria database"}, "ground_state": {"method": "r²SCAN+rVV10", "program": "dft", "energy_above_hull_meV_per_atom": 72, "magnetic_order": "none"}, "notes_on_the_results": {"notes": ["ε∞ is 5.75 and ε₀ is 8.51, and 1/ε∞ − 1/ε₀, as a mean over directions, is 0.0565. The longitudinal polar modes that screen most lie between 20 and 35 meV.", "Electrons, at Γ: the conductivity mass is 0.16, and α uses ⟨√m⟩² = 0.16. Summed over the polar modes, α is 0.50, and with a mean phonon of 29 meV the length √(ħ/2mω) is 28.7 Å. The polaron is bound by 14.4 meV, and its mass is 0.17.", "Holes, at Γ: the conductivity mass is 0.65, and α uses ⟨√m⟩² = 0.66, over 2 bands. Summed over the polar modes, α is 1.01, and with a mean phonon of 29 meV the length √(ħ/2mω) is 14.1 Å. The polaron is bound by 29.9 meV, and its mass is 0.81. With the band's anisotropy, the coupling is taken to add to the polaron's mass as α = 1.21 would in a round band. By direction and band, the masses run from about 0.12 to 7.5 or more, so one mass stands for them only roughly.", "With so narrow a calculated gap, ε∞ and a light band's mass can be far off, and the polarons' values with them."]}, "run_times": {"this_property": ["r²SCAN+rVV10 finite-difference Γ-point phonons with their ground state (4 atoms, 196 k-points): 22 s on 16 vCPUs (AMD EPYC).", "r²SCAN DFPT permittivity and Born charges with their ground state (4 atoms, 196 k-points, further k-points of its own for the field's response): 46 s on 4 vCPUs (AMD EPYC).", "r²SCAN+rVV10 single point with band energies (4 atoms, 108 k-points, bands at 56 k-points): 9 s on 4 vCPUs (AMD EPYC).", "Together these used 9.5 vCPU-minutes."]}}